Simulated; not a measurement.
{"step": "Ta(CH3O)4* → Ta(CH3O)3* + CH3O*", "covered_by": "O*, 15 in the cell, or 10.8 a nm²", "face": "Al₃Ta(110)", "about": "Part of a network of reactions for the thermal atomic layer deposition of Al3Ta on itself. The slab was cut from the crystal at rev-vdW-DF2's lattice (a = 3.846, c = 8.550 Å), and is 8.1 Å thick, with its lowest 57% of atoms held and Al outermost. In rev-vdW-DF2 it had the lowest surface energy of 23 endings of 9 low-index faces that aren't polar, each in its smallest cell, at chemical potentials midway between those of the film's equilibria with its two neighbouring solids. In rev-vdW-DF2's tests of this slab with Cl, CO and an adatom, a finer k-mesh than the energies' moved an energy of adsorption by up to 0.01 eV (0.7%), a wider cell (where the site was the same) by 0.01 eV (0.6%), and more held layers by 0.04 eV (2.3%), where the percentages are of those energies' mean size.", "method": "Plane-wave PAW DFT in our DFT code. rev-vdW-DF2 made the structures and vibrations, from starts that learned potentials proposed, and r²SCAN+rVV10, optB88-vdW and RPBE are single points on those structures. optB88-vdW is close kin to rev-vdW-DF2, so their agreement shows little. RPBE has no dispersion, so it binds large fragments too weakly, to the slab and to each other. A star marks what is adsorbed. Energies are electronic, with no zero-point energy unless they say so. PET-MAD ran with D3 dispersion. The slab is Al66Ta18, with its lowest 48 atoms held, in a cell of 1.40 nm² by 25 Å, with a dipole correction. Its k-mesh is 2×2 shifted for structures and 3×3 for energies, which are extrapolated from a Gaussian smearing of 0.2 eV. Each energy had a search for lower electronic states. rev-vdW-DF2's also tested for a magnet, and the other methods have spin only where it found one. In a bond or a structure the slab's atoms are marked (s) and the layer's (l), and z is from the slab's highest atom under the layer alone. Atoms count as bonded within 1.22 times the sum of their covalent radii plus 0.1 Å, and hollows of different stacking aren't told apart. Wavenumbers are with the slab held still, so by the reduced mass the stretch of a bond to one of its atoms is too low, by up to about half where that atom is much the lighter. The layer is held still too, so the stretch of a heavy atom's bond to one of its light atoms can be several times too low. The layer's copies are spectators, and whatever the equation names is added to them. Every structure has that same count, which stay whole on the slab but are arranged anew, and its energy is taken against the layer alone, as its own search arranged it, which needn't be the lowest way. What is added can squeeze the spectators into the rest of a small cell, which can cost more than on a wide face at this coverage. Only a metal atom that is added, bare or in a complex, may bond to spectators, and not if one of its ligands is their like. Any other bond to one counts as another species, and so as another step. Whether such a layer would form, or last at a process's temperature, isn't tested here. Each reactant and product is at its lowest found, in a cell of its own with the whole layer.", "the_layer_alone_in_rev-vdW-DF2": {"copies_by_their_bonds": {"O to 2 Al and 1 Ta": 8, "O to 2 Al": 4, "O to 3 Al": 3}, "copies_under_a_slab_atom": 1}, "search": "The learned potential PET-MAD began 18 scans and 40 guesses with the bonds half made, tried tops in 112 further arrangements of the spectators, and refined the lowest. DFT tried 2 of its lowest paths, and a lower one may exist. Moves between sites, of the spectators too, are taken to be faster than the step.", "known_errors": ["Against 15 barriers of small molecules on Ru, Rh, Ir and NiAl, derived from measurements (three are those of functionals that match molecular beams, one of them RPBE), the mean absolute error was 0.41 eV (46% of the mean size) in rev-vdW-DF2, 0.50 (55%) in r²SCAN+rVV10, 0.35 (39%) in optB88-vdW and 0.16 (18%) in RPBE. On average rev-vdW-DF2 put the 7 from the gas 0.56 eV (77%) too low, the 5 splittings on the surface 0.29 eV (31%) too low and the 3 recombinations 0.28 eV (22%) too high. In rev-vdW-DF2, 29 differences between them of over 0.2 eV (0.87 on average) were 58% off, and 86% had the right sign. So rev-vdW-DF2 missed our pass mark (0.2 eV and 25%, with differences under 50% off and 85% right in sign). RPBE met it. Trends between faces are barely tested. No measured case had a halogen, a precursor or a large ligand, or was on Mo or a silicide.", "In all 26 whole reactions that were checked against tabulated enthalpies (of metal halides, carbonyls and RuO₄), all four methods put the way from the gaseous precursor to the film too far uphill, by a mean 1.6 to 1.9 eV a molecule (47% to 57% of the mean size). Their spread doesn't show this error, and how it's shared among the steps is unknown.", "That check is of clean faces. Among spectators only two values were checked, water's binding among O on Ru and CO's barrier to burning among O on Rh (with 0.44 of a layer, against the measured 0.5), and the mean absolute error was 0.18 eV (20% of the mean size) in rev-vdW-DF2, 0.33 (37%) in r²SCAN+rVV10, 0.18 (21%) in optB88-vdW and 0.27 (30%) in RPBE. These are too few for a pass.", "A lower arrangement may exist. A fragment that is no step's reactant has seldom had such a start.", "Of 161 random states and tops on covered faces, a search twice as long from another seed found one lower by over 0.1 eV for 29 (18%), by 1.12 eV at most, and only a higher one for 25. It found one for 1 of the 2 that had none.", "In 14 random cases with no spin in the narrower cells, VASP's r²SCAN+rVV10 gave the saddles' heights over their two ends within 0.008 eV of this program's on average (1.0% of their mean size), and 0.04 eV at worst."], "outcome": "The top is a saddle that was converged on DFT's forces, with a negative curvature along its mode. DFT relaxations from its two sides gave the structures before and after it. Those could stop at 0.05 eV/Å, so either may be a shelf and no true minimum.", "top_above_the_reactants_eV": {"covered": {"r²SCAN+rVV10": 1.61, "optB88-vdW": 1.2, "RPBE": 0.9}, "clean": {"rev-vdW-DF2": 1.05, "r²SCAN+rVV10": 1.19, "optB88-vdW": 1.04, "RPBE": 0.64}}, "top_above_the_products_eV": {"covered": {"r²SCAN+rVV10": 3.69, "optB88-vdW": 3.0, "RPBE": 2.81}, "clean": {"rev-vdW-DF2": 0.68, "r²SCAN+rVV10": 0.74, "optB88-vdW": 0.68, "RPBE": 0.42}}, "reaction_energy_eV": {"covered": {"rev-vdW-DF2": -1.87, "r²SCAN+rVV10": -2.08, "optB88-vdW": -1.8, "RPBE": -1.91, "range": "0.28 eV, 15% of their mean size (0.28 eV without RPBE)", "signs": "agree"}, "clean": {"rev-vdW-DF2": 0.37, "r²SCAN+rVV10": 0.45, "optB88-vdW": 0.36, "RPBE": 0.22}}, "rise_of_the_top_from_the_clean_face_eV": {"r²SCAN+rVV10": -0.28, "optB88-vdW": -0.42, "RPBE": 0.19, "signs": "differ, but only by RPBE's"}, "rates": {"about": "By transition-state theory, at kT/h over the highest in free energy of the top and the two sides, with no tunnelling, diffusion or count of equivalent paths. Where two fragments meet, a constant is per site, and is to be multiplied by both coverages. The adsorbate's atoms vibrate harmonically on a rigid slab, with imaginary modes and those under 50 cm⁻¹ raised to that, which understates the entropy of what is loosely bound. They leave out the layer's own vibrations and the entropy of its arrangements.", "°C": [200, 300, 400], "forward": {"rev-vdW-DF2_zero_point_change_to_the_top_eV": -0.03, "rev-vdW-DF2_prefactor_over_the_top_at_300_°C_per_s": "2.2e+13", "log10_rate_constant_per_s": {"rev-vdW-DF2": [0.0, 2.4, 4.0], "r²SCAN+rVV10": [-3.5, -0.5, 1.6], "optB88-vdW": [0.8, 3.0, 4.6], "RPBE": [4.1, 5.7, 6.9], "range": [7.6, 6.2, 5.3], "range_without_RPBE": [4.3, 3.5, 3.0]}}, "backward": {"rev-vdW-DF2_zero_point_change_to_the_top_eV": -0.04, "rev-vdW-DF2_prefactor_over_the_top_at_300_°C_per_s": "7.4e+13", "log10_rate_constant_per_s": {"rev-vdW-DF2": [-19.3, -13.5, -9.4], "r²SCAN+rVV10": [-25.1, -18.2, -13.4], "optB88-vdW": [-17.7, -12.2, -8.3], "RPBE": [-15.7, -10.5, -6.8], "range": [9.4, 7.7, 6.6], "range_without_RPBE": [7.4, 6.0, 5.1]}}}, "in_rev-vdW-DF2": {"apart": {"Ta(CH3O)4*": "Ta to 4 Al and 1 Ta; O to 1 Al (×4)", "Ta(CH3O)3*": "Ta to 5 Al and 1 Ta; O to 1 Al (×3); Ta to a spectator's O", "CH3O*": "O to 2 Al"}, "along_the_path": {"before": {"eV_against_the_top_on_the_structures_mesh": -0.61, "parting_Ta1–O16_Å": 2.12, "bonded": "Ta to 4 Al and 1 Ta; O to 1 Al (×3)"}, "top": {"eV_against_the_top_on_the_structures_mesh": 0.0, "parting_Ta1–O16_Å": 2.81, "bonded": "Ta to 4 Al and 1 Ta; O to 1 Al (×2); O to 2 Al"}, "after": {"eV_against_the_top_on_the_structures_mesh": -0.03, "parting_Ta1–O16_Å": 3.26, "bonded": "Ta to 4 Al and 1 Ta; O to 1 Al (×2); O to 2 Al"}}, "at_the_top": {"bonds_to_the_slab_Å": {"Ta1–Al(s)": [2.67, 2.85, 2.96, 3.25], "Ta1–Ta(s)": [3.33], "O6–Al(s)": [1.93], "O16–Al(s)": [1.92, 2.04], "O21–Al(s)": [1.9]}, "own_bonds_Å": {"Ta1–O6": 1.97, "C2–O6": 1.44, "Ta1–O11": 1.87, "C7–O11": 1.42, "C12–O16": 1.46, "Ta1–O21": 2.0, "C17–O21": 1.44}, "bader_charge_e": -1.44, "bader_charges_e": {"Ta1": 1.32, "C2": 0.45, "O6": -1.27, "C7": 0.5, "O11": -1.1, "C12": 0.42, "O16": -1.37, "C17": 0.45, "O21": -1.3}, "work_function_eV": {"the_layer_alone": 5.19, "with_it": 3.74}, "wavenumbers_cm-1": "42 46 57 63 66 69 80 88 92 99 119 122 141 164 182 189 222 240 249 260 276 341 371 428 493 504 518 931 989 1013 1082 1126 1131 1137 1139 1140 1140 1149 1150 1416 1422 1422 1424 1430 1433 1433 1436 1440 1442 1446 1448 2925 2927 2939 2949 2995 2999 3011 3017 3022 3031 3034 3048", "to_the_nearest_spectators_Å": ["O16–O(l) 2.45", "O6–O(l) 2.70", "O21–O(l) 2.72"]}}, "doubts": ["Some of these results are doubtful; see the notes after them."], "notes_on_the_results": {"doubts": ["Ta(CH3O)4*, with the layer, moves an atom of the slab by about 0.83 Å, so it doesn't simply lie on the face as that was cut.", "Ta(CH3O)3*, with the layer, moves an atom of the slab by about 1.77 Å, so it doesn't simply lie on the face as that was cut.", "CH3O*, with the layer, moves an atom of the slab by about 1.73 Å, so it doesn't simply lie on the face as that was cut.", "On a rigid slab the saddle has no imaginary mode, so its lowest one is left out of the rates.", "The top, with the layer, moves an atom of the slab by about 0.98 Å, so it doesn't simply lie on the face as that was cut.", "The top is taken against the reactant's rearranged layer too.", "In rev-vdW-DF2 the minimum just after the top is shallow, and lies about 3.11 eV above the products' own states. The way on from there wasn't followed, so the barrier may be too low."]}, "run_times": ["a search for a fragment's layers with the learned potential PET-MAD (117 atoms): 8,488 s on 16 vCPUs (AMD EPYC).", "anneals by molecular dynamics, and relaxations with a learned potential, and not DFT (99 atoms): 135 s on one shared H100.", "relaxations with a learned potential, and not DFT (99 atoms): 1 s on one shared H100.", "rev-vdW-DF2 relaxation of a slab in our DFT code, 5 runs (99 atoms): 109 to 191 s each on 16 vCPUs (AMD EPYC, Intel Xeon).", "rev-vdW-DF2 single point on a slab in our DFT code, with a search for lower electronic states, 5 runs (99 atoms): 27 to 832 s each on 16 vCPUs (AMD EPYC, Intel Xeon).", "a search for a fragment's poses with the learned potential PET-MAD (105 atoms): 1,179 s on 16 vCPUs (AMD EPYC).", "a search for a step's saddles with the learned potential PET-MAD, 2 runs (105 to 120 atoms): 1,827 to 2,437 s each on 16 vCPUs (AMD EPYC, Intel Xeon).", "a search for a fragment's poses among spectators with the learned potential PET-MAD (120 atoms): 1,572 s on 16 vCPUs (Intel Xeon).", "rev-vdW-DF2 search for a saddle and its ends in our DFT code, with the learned potential PET-MAD choosing the steps (120 atoms): 1,971 s on 16 vCPUs (AMD EPYC).", "r²SCAN+rVV10 single point on a slab in our DFT code, with a search for lower electronic states, 3 runs (99 to 120 atoms): 155 to 811 s each on 16 vCPUs (AMD EPYC, Intel Xeon).", "optB88-vdW single point on a slab in our DFT code, with a search for lower electronic states, 3 runs (99 to 120 atoms): 67 to 110 s each on 16 vCPUs (AMD EPYC, Intel Xeon).", "RPBE single point on a slab in our DFT code, with a search for lower electronic states, 3 runs (99 to 120 atoms): 144 to 159 s each on 16 vCPUs (Intel Xeon).", "rev-vdW-DF2 single point on a slab in our DFT code, with a search for lower electronic states (120 atoms): 290 s on 32 vCPUs (Intel Xeon).", "rev-vdW-DF2 force constants of an adsorbate by finite differences in our DFT code, 4 runs (120 atoms): 700 to 2,072 s each on 16 vCPUs (AMD EPYC, Intel Xeon)."]}